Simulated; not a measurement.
{"formula": "K3Ca2UTe6", "space_group": "C2/m", "property": "orbital make-up of the electronic states", "method": {"name": "r²SCAN+rVV10, with Löwdin's projections of the states", "program": "our DFT code", "known_error": "In our tests on 61 crystals, our DFT code and VASP agreed within 0.05 eV on a centre and 1 point on a share nine times in ten, but another choice of orbitals often changes a share by 10 to 60% of itself, and typically moves a centre by 0.1 eV, or by 0.3 for an early metal's d and 0.7 for a metal's p."}, "notes": ["Our DFT code projects the states on free atoms' orbitals, made orthogonal by Löwdin's method, and our own script averages over energy, so counts and shares are approximate.", "A shell's centre is the mean energy of the middle 80% of its filled states, over all its element's atoms, and its marks are the means around their 10% and 90% points. Its count includes its share of the bonds, so a formally empty shell has one too.", "Energies are from the valence-band top, and states are counted down to −12 eV, or −17 for K 3p, U 6d, Te 5s and Te 5p. A shell may have gaps between its marks, so its centre is a mean and needn't be a level. Weight in a distant band can pull a mark far out, and the centre too.", "In reality the 5f states of U are much changed by spin–orbit coupling and by correlation, which are left out, so their figures are only a rough guide.", "The shares of the highest filled and the lowest empty state are means over any states that are degenerate with them. Those within 0.3 eV can differ, since a flatter band nearby can outweigh that state.", "The rest of the states lies in shells that aren't named, such as most elements' outer s, or in no orbital, as between the atoms. Most metals' empty p shells aren't projected on, so their neighbours' counts and shares take in part of that weight.", "The empty d shell of Ca is projected on for the shares, and not for the counts.", "The d shells of Ca and U are wide enough to take in part of the neighbours' states, so their weight in the filled states can be too high.", "These states are calculated without spin–orbit coupling, which would split Te 5p.", "The remaining notes are on the crystal's structure and ground state.", "A partly filled 5f shell has several states in r²SCAN, and a calculation can end in one that is up to 0.1 eV per atom above the lowest, with another gap and another ranking of the magnetic orders.", "The ground state's moments on uranium are the spins alone, without the orbital moments that spin–orbit coupling brings. The real moments on uranium, and their order, may be quite different, or they may vanish.", "With moments on an open 5f shell, the gap in r²SCAN+rVV10 was typically one to two thirds of HSE06's in our tests, both without spin–orbit coupling, which may narrow them.", "With spin–orbit coupling a gap in r²SCAN+rVV10 is usually too narrow, so it needn't be nearer the real one than the gap without.", "r²SCAN+rVV10 can choose the wrong magnetic order, or give one to a crystal that really has none."], "caution": "The crystal's structure or ground state is in some doubt; see the notes after the results.", "values": {"filled_shells": {"K 3p": {"electrons_per_atom": 6.0, "centre_eV": -13.25, "lower_mark_eV": -13.3, "upper_mark_eV": -13.2}, "U 6d": {"electrons_per_atom": 2.6, "centre_eV": null, "lower_mark_eV": null, "upper_mark_eV": -1.0}, "U 5f": {"electrons_per_atom": 2.9, "centre_eV": -0.4, "lower_mark_eV": -0.9, "upper_mark_eV": -0.1}, "Te 5s": {"electrons_per_atom": 1.8, "centre_eV": -9.51, "lower_mark_eV": -9.9, "upper_mark_eV": -9.2}, "Te 5p": {"electrons_per_atom": 4.9, "centre_eV": -1.06, "lower_mark_eV": -2.2, "upper_mark_eV": -0.2}}, "shares_within_0.3_eV_of_the_valence_band_top_percent": {"Te 5p": 69, "U 5f": 25, "Ca 3d": 4, "the rest": 2}, "shares_within_0.3_eV_of_the_conduction_band_bottom_percent": {"U 5f": 61, "Te 5p": 32, "Ca 3d": 3, "Te 5s": 1, "the rest": 3}, "shares_of_the_highest_filled_state_percent": {"Te 5p": 77, "U 5f": 18, "Ca 3d": 3, "U 6d": 1, "the rest": 1}, "shares_of_the_lowest_empty_state_percent": {"U 5f": 69, "Te 5p": 22, "Ca 3d": 4, "Te 5s": 1, "the rest": 3}}, "structure": {"cell": {"a": 7.841, "b": 13.574, "c": 8.473, "beta": 107.95}, "sites": [["K", "2a", 0, 0, 0], ["K", "4g", 0, 0.3279, 0], ["Ca", "4h", 0, 0.1659, 0.5], ["U", "2d", 0, 0.5, 0.5], ["Te", "4i", 0.2556, 0, 0.7133], ["Te", "8j", 0.2289, 0.3414, 0.7116]], "relaxed_in": "r²SCAN+rVV10", "starting_structure": "a calculated one from the Alexandria database"}, "ground_state": {"method": "r²SCAN+rVV10", "program": "our DFT code", "energy_above_hull_meV_per_atom": 0, "magnetic_order": "antiferromagnetic"}, "notes_on_the_results": {"notes": ["Part of U 6d lies far down, among the s bands, which pull its lower mark down to −9.6 eV, and can pull its centre too, which comes out at −2.62 eV, so neither is given as a value.", "The highest energy at which K 3p holds most of the states is −13.17 eV, and the next band begins 2.90 eV above that.", "The remaining notes are on the crystal's structure and ground state.", "The ground state's band edges weren't searched for again with spin–orbit coupling, so its gap with that may be too wide."]}, "run_times": {"this_property": ["Our DFT code, r²SCAN+rVV10 single point with density of states, 2 runs (24 atoms, 36 k-points, 252-point k-mesh for the density of states, spin-polarised): 5.4 to 6.5 min each on 16 vCPUs (Intel Xeon).", "Of these, the runs added for the analysis of the shells (methods run: r²SCAN+rVV10) used 86 vCPU-minutes.", "Of these, the runs added for the analysis of the band edges (methods run: r²SCAN+rVV10) used 1.7 vCPU-hours.", "A calculation may also rest on runs that weren't added for it."]}}